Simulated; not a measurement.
{"formula": "Y3Sb2As", "space_group": "I4/mmm", "property": "orbital make-up of the electronic states", "method": {"name": "r²SCAN+rVV10, with Löwdin's projections of the states", "program": "our DFT code", "known_error": "In our tests on 61 crystals, our DFT code and VASP agreed within 0.05 eV on a centre and 1 point on a share nine times in ten, but another choice of orbitals often changes a share by 10 to 60% of itself, and typically moves a centre by 0.1 eV, or by 0.3 for an early metal's d and 0.7 for a metal's p."}, "notes": ["Our DFT code projects the states on free atoms' orbitals, made orthogonal by Löwdin's method, and our own script averages over energy, so counts and shares are approximate.", "A shell's centre is the mean energy of the middle 80% of its filled states, over all its element's atoms, and its marks are the means around their 10% and 90% points. Its count includes its share of the bonds, so a formally empty shell has one too.", "Energies are from the Fermi level, and states are counted down to −17 eV. A shell may have gaps between its marks, so its centre is a mean and needn't be a level. Weight in a distant band can pull a mark far out, and the centre too.", "Densities of states are of both spins, and are converged to about 5%, except beside narrow peaks and in dips. Those at the Fermi level are averaged over about 0.1 eV, so beside a steep edge they take in its tail.", "The rest of the states lies in shells that aren't named, such as most elements' outer s, or in no orbital, as between the atoms. Most metals' empty p shells aren't projected on, so their neighbours' counts and shares take in part of that weight.", "The d shell of Y is wide enough to take in part of the neighbours' states, so its weight in the filled states and at the Fermi level can be too high.", "These states are calculated without spin–orbit coupling, which would split Sb 5p."], "values": {"filled_shells": {"Y 4d": {"electrons_per_atom": 2.0, "centre_eV": null, "lower_mark_eV": null, "upper_mark_eV": -1.2}, "Sb 5s": {"electrons_per_atom": 1.5, "centre_eV": -9.11, "lower_mark_eV": -9.6, "upper_mark_eV": -8.2}, "Sb 5p": {"electrons_per_atom": 3.9, "centre_eV": -2.23, "lower_mark_eV": -3.6, "upper_mark_eV": -1.1}, "As 4s": {"electrons_per_atom": 1.6, "centre_eV": -10.44, "lower_mark_eV": -10.7, "upper_mark_eV": -9.9}, "As 4p": {"electrons_per_atom": 4.0, "centre_eV": -2.35, "lower_mark_eV": -3.6, "upper_mark_eV": -1.3}}, "states_at_the_fermi_level_per_eV_per_atom": 0.11, "mean_states_per_eV_per_atom_in_ranges_from_the_fermi_level": {"−1.5 to 0 eV": 0.38, "−0.3 to 0 eV": 0.099, "0 to 0.3 eV": 0.1, "0 to 1.5 eV": 0.24}, "shares_at_the_fermi_level_percent": {"Y 4d": 60, "Sb 5p": 28, "As 4p": 9, "the rest": 3}, "states_at_the_fermi_level_per_eV_per_atom_of_its_element": {"Y 4d": 0.13, "Sb 5s": 0.001, "Sb 5p": 0.089, "As 4s": 0.0, "As 4p": 0.055}}, "structure": {"cell": {"a": 4.291, "c": 18.162}, "sites": [["Y", "2a", 0, 0, 0], ["Y", "4e", 0, 0, 0.3405], ["Sb", "4e", 0, 0, 0.168], ["As", "2b", 0, 0, 0.5]], "relaxed_in": "r²SCAN+rVV10", "starting_structure": "a calculated one from the Alexandria database"}, "ground_state": {"method": "r²SCAN+rVV10", "program": "our DFT code", "energy_above_hull_meV_per_atom": 34, "magnetic_order": "none"}, "notes_on_the_results": {"notes": ["Part of Y 4d lies far down, among the s bands, which pull its lower mark down to −7.9 eV, and can pull its centre too, which comes out at −2.60 eV, so neither is given as a value.", "Within 1.5 eV of the Fermi level the density of states, per eV and atom and averaged over about 0.1 eV, is highest (1.03) at the lower end of that range. Within 1.5 eV of the Fermi level it is lowest (0.096) at −0.05 eV."]}, "run_times": {"this_property": ["Our DFT code, r²SCAN+rVV10 single point with density of states (6 atoms, 9×9×9 k-mesh, 16×16×16 k-mesh for the density of states): 12 s on 16 vCPUs (AMD EPYC)."]}}